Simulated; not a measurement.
{"material": "amorphous SiO₂/largely crystalline HfO₂ with an oxide layer of Ag, at 10.9×10¹⁴ cations/cm²", "family": "thinner and thicker dipole layers between amorphous silica and largely crystalline hafnia", "design": {"dopant": "Ag", "codopant": null, "share": 50, "cations": 12}, "added_cations_1e14_per_cm2": {"Ag": 10.88}, "method": "Learned potentials made this structure. NEP89 quenched the two films, and PET-MAD relaxed them, and then, with every mass set to 25 u, melted the middle of the stack at 5000 K, held it at 3200 K for 4.5 ps, cooled it to 1400 K in 9 ps and then to 100 K, and relaxed it. r²SCAN at 500 eV (PAW, Γ point, dipole correction) then relaxed it for up to 12 steps, towards 0.12 eV/Å. Atoms tagged 0 stayed where the potentials put them, and those tagged 2 moved as one body. The undoped stacks' and crystalline oxides' values were calculated beforehand in the DFT code, with the same PAW files. A threshold shift is the vacuum step of a blank, which is the same stack with a layer of HfO₂, less this stack's. The blank's layer has as many cations as this one. What HSE06 adds to the blank is taken from a blank with eight. No cell was tested for whether bonds still join the silica to the hafnia.", "check_against_measurements": "At this dose the method failed its check. With La, Al and Y, mean shifts from the blank were 0.37 V off, where predicting no shift gives 0.29, though the three came out in the measured order. From the stack with no layer, which wasn't the check's zero, they were 0.20 V off. The measured values were interpolated or scaled from other doses, and the other elements and quantities are unchecked at this one. No measured shift was compared for Ag.", "limits": "There is no silicon channel, gate metal or fixed charge, and the layer was put at the interface by hand. The potentials have no explicit long-range electrostatics. PET-MAD's energies favour large dipoles more than r²SCAN's do, so it probably exaggerates differences between layers. The slab's free faces can set its gap. The melt's height is fixed by an assumed volume for each oxide, which the added thickness mostly repeats.", "note": "This is one small glass. Its step scatters from glass to glass by 0.6 to 1.2 V, depending on the layer, so only the mean of many is a prediction. A state's shares are as the DFT code divides it among the atoms, and another division would give other shares.", "zero_of_the_shifts": "The blank only adds HfO₂ to HfO₂, which should shift nothing, yet its vacuum step lies 0.41 ± 0.05 V from that of the stack with no layer, for an unknown cause. So the zero of these shifts is unsure by about that much, and those from the blank were mostly more negative than the measured ones.", "threshold_shift_of_all_cells_V": {"mean": -1.134, "standard_error": 0.082, "cells": 111, "mean_from_the_stack_with_no_layer": -0.73}, "r2SCAN": {"vacuum_step_hafnia_less_silica_eV": 0.518, "slab_gap_eV": 1.597, "highest_filled_state_shares": {"Si": 0.01, "O": 0.48, "Hf": 0.01, "Ag": 0.5}, "lowest_empty_state_shares": {"Si": 0.03, "O": 0.4, "Hf": 0.02, "Ag": 0.55}, "threshold_shift_V": -1.257, "largest_force_left_eV_per_angstrom": 0.109, "dopants": {"Ag": {"effective_coordination_number": 2.8, "oxygen_bond_angstrom": 2.272, "share_of_its_oxygens_on_Si": 0.57, "share_of_its_oxygens_on_Hf": 0.61}}, "Si_O_Si_bridges": 41, "oxygens_on_one_Si": 14, "O_O_bonds": 0}, "structure_from_the_learned_potentials": {"cell_angstrom": [10.5, 10.5, 30.0], "elements": "Si O O Si Si Si Si O O Si Si O Si O O O O O O Si O O Si O O O O Si O Si O Si O O O O O O Si O O O Si O Si O Si Si O Si O Si Si O O Si O O O O O O O Si O Si O O O O O O O O O O Hf O O O O O O Hf Hf O Hf Hf Hf Hf O Hf O O Hf Hf Hf O O O O O O Hf Hf O O O O O O O Hf O O Hf O O O O O Hf O Hf O O O O O O O Hf O Hf O Hf Hf O O O Hf O Hf Hf O Ag Ag Ag Ag O O Ag Ag Ag Ag Ag Ag O Ag Ag O O", "tags": "111001111100101010001101100110101000101010111000011100101001101101110101111211211211111112111211211121221121112122111221211122121221121121112211111111111111111111", "positions_angstrom": [[7.639, 7.896, 16.699], [4.081, 5.062, 10.232], [3.857, 7.582, 10.512], [3.596, 3.694, 6.43], [5.059, 10.08, 8.25], [7.157, 7.53, 10.882], [3.29, 6.2, 11.118], [0.306, 9.829, 17.566], [9.654, 5.856, 11.635], [10.416, 8.446, 16.753], [6.963, 6.134, 8.018], [6.933, 4.547, 8.308], [10.274, 0.502, 10.929], [4.485, 0.013, 5.04], [6.022, 8.58, 11.406], [4.47, 0.942, 7.554], [3.211, 2.662, 10.36], [0.477, 1.61, 7.697], [4.698, 9.013, 7.102], [1.615, 8.083, 6.889], [3.554, 4.708, 16.18], [10.236, 5.791, 9.164], [4.222, 6.594, 6.383], [0.901, 1.628, 10.826], [8.061, 3.851, 10.708], [10.227, 4.294, 7.04], [6.672, 10.283, 8.417], [4.486, 8.955, 10.998], [3.542, 5.968, 12.675], [5.058, 1.201, 6.037], [4.911, 2.523, 17.342], [3.952, 9.093, 5.639], [9.98, 10.442, 9.475], [4.401, 7.62, 5.102], [2.312, 8.982, 5.68], [0.42, 6.954, 6.817], [8.296, 9.516, 13.639], [8.428, 6.353, 7.315], [4.312, 3.623, 9.554], [5.656, 6.439, 7.126], [0.09, 9.746, 11.946], [4.059, 3.789, 7.978], [1.612, 3.007, 10.367], [0.924, 4.114, 11.301], [7.275, 3.327, 9.332], [4.502, 2.638, 5.586], [7.608, 0.792, 7.518], [0.862, 3.185, 7.514], [8.03, 2.126, 8.389], [8.934, 9.564, 12.221], [7.747, 6.308, 16.175], [0.379, 5.559, 10.646], [9.959, 5.845, 7.556], [2.048, 3.235, 6.414], [8.491, 8.413, 11.163], [10.395, 0.1, 7.951], [6.939, 7.109, 9.329], [1.39, 3.783, 8.941], [3.802, 5.15, 5.782], [4.422, 9.93, 9.703], [1.8, 5.417, 18.101], [8.996, 0.065, 7.089], [8.76, 0.686, 11.583], [3.49, 3.255, 16.856], [0.916, 9.347, 7.69], [8.29, 5.027, 11.966], [5.756, 2.892, 9.837], [3.817, 9.692, 12.254], [6.688, 1.162, 6.202], [1.713, 6.429, 10.74], [2.917, 7.122, 7.298], [7.111, 6.151, 11.743], [3.676, 0.14, 20.852], [3.758, 5.482, 20.309], [0.816, 8.22, 20.377], [6.75, 0.207, 24.96], [1.953, 6.261, 16.304], [8.946, 8.676, 16.088], [8.68, 5.983, 23.32], [7.831, 7.951, 18.322], [8.719, 2.874, 15.691], [9.944, 3.943, 22.579], [10.366, 7.182, 17.746], [4.267, 1.477, 19.056], [1.726, 0.624, 16.48], [3.657, 7.251, 15.896], [2.307, 9.52, 19.851], [5.629, 6.526, 20.125], [0.191, 2.322, 21.631], [5.278, 5.783, 23.83], [0.158, 5.576, 20.04], [5.617, 2.174, 22.002], [6.479, 8.291, 20.851], [3.59, 9.374, 23.788], [6.901, 10.101, 19.83], [10.304, 5.9, 22.068], [7.616, 7.561, 22.614], [4.146, 2.698, 20.676], [0.535, 5.091, 15.36], [2.666, 0.399, 18.434], [6.662, 4.784, 24.804], [9.458, 4.672, 17.783], [0.382, 7.484, 23.084], [5.51, 9.826, 23.77], [2.081, 6.575, 19.782], [6.2, 6.046, 22.099], [7.424, 2.65, 22.87], [7.946, 0.505, 18.252], [2.756, 3.053, 18.287], [3.189, 7.882, 21.191], [2.002, 2.446, 22.705], [0.878, 0.394, 20.592], [2.754, 0.518, 22.532], [6.076, 7.854, 23.94], [0.422, 1.926, 17.612], [9.073, 4.763, 15.621], [6.21, 1.557, 20.049], [6.395, 0.239, 22.152], [4.636, 4.07, 22.806], [8.893, 10.023, 20.396], [3.524, 6.515, 24.332], [3.003, 4.053, 21.68], [5.156, 7.102, 18.333], [9.761, 0.661, 18.868], [8.559, 9.24, 23.231], [9.903, 0.775, 22.675], [3.442, 10.052, 16.073], [8.915, 2.37, 24.909], [7.215, 5.461, 19.528], [1.851, 5.609, 22.297], [4.47, 1.261, 23.356], [8.975, 6.366, 19.032], [2.723, 2.286, 15.805], [8.192, 0.899, 23.79], [2.687, 8.045, 18.458], [10.197, 9.286, 21.864], [8.316, 4.026, 24.005], [1.473, 3.424, 20.443], [0.683, 0.663, 14.808], [9.676, 2.493, 19.842], [2.474, 7.642, 23.088], [1.469, 9.573, 22.836], [0.67, 3.681, 18.623], [4.449, 8.608, 17.216], [8.384, 4.527, 13.486], [5.608, 5.567, 16.18], [4.555, 4.267, 13.428], [3.64, 8.018, 13.868], [6.101, 9.386, 13.976], [9.004, 7.246, 21.067], [6.262, 8.58, 16.198], [8.786, 0.734, 15.038], [6.784, 2.61, 16.373], [7.447, 3.274, 19.075], [4.607, 0.94, 14.948], [2.09, 10.409, 13.395], [4.518, 1.495, 12.201], [5.201, 10.07, 18.612], [0.759, 2.937, 14.458], [7.392, 1.975, 12.89], [1.078, 8.049, 15.719], [5.59, 2.51, 13.927]]}, "structure_after_r2SCAN": {"cell_angstrom": [10.5, 10.5, 30.0], "elements": "Si O O Si Si Si Si O O Si Si O Si O O O O O O Si O O Si O O O O Si O Si O Si O O O O O O Si O O O Si O Si O Si Si O Si O Si Si O O Si O O O O O O O Si O Si O O O O O O O O O O Hf O O O O O O Hf Hf O Hf Hf Hf Hf O Hf O O Hf Hf Hf O O O O O O Hf Hf O O O O O O O Hf O O Hf O O O O O Hf O Hf O O O O O O O Hf O Hf O Hf Hf O O O Hf O Hf Hf O Ag Ag Ag Ag O O Ag Ag Ag Ag Ag Ag O Ag Ag O O", "tags": "111001111100101010001101100110101000101010111000011100101001101101110101111211211211111112111211211121221121112122111221211122121221121121112211111111111111111111", "positions_angstrom": [[7.246, 7.498, 16.582], [4.0, 4.982, 10.234], [3.874, 7.492, 10.473], [3.596, 3.694, 6.43], [5.059, 10.08, 8.25], [7.127, 7.502, 10.845], [3.26, 6.146, 11.12], [-0.07, 9.34, 17.387], [9.61, 5.772, 11.649], [10.024, 7.988, 16.538], [6.963, 6.134, 8.018], [6.933, 4.547, 8.308], [10.228, 0.469, 10.931], [4.485, 0.013, 5.04], [6.002, 8.557, 11.372], [4.47, 0.942, 7.554], [3.172, 2.567, 10.305], [0.477, 1.61, 7.697], [4.698, 9.013, 7.102], [1.615, 8.083, 6.889], [3.15, 4.257, 16.042], [10.227, 5.792, 9.169], [4.222, 6.594, 6.383], [0.836, 1.62, 10.845], [8.048, 3.808, 10.659], [10.227, 4.294, 7.04], [6.672, 10.283, 8.417], [4.456, 8.886, 10.965], [3.529, 5.878, 12.661], [5.058, 1.201, 6.037], [4.522, 2.072, 17.186], [3.952, 9.093, 5.639], [9.945, 10.467, 9.457], [4.401, 7.62, 5.102], [2.312, 8.982, 5.68], [0.42, 6.954, 6.817], [8.234, 9.237, 13.533], [8.428, 6.353, 7.315], [4.277, 3.565, 9.551], [5.656, 6.439, 7.126], [0.062, 9.647, 11.845], [4.059, 3.789, 7.978], [1.584, 2.976, 10.36], [0.927, 4.098, 11.292], [7.246, 3.31, 9.308], [4.502, 2.638, 5.586], [7.608, 0.792, 7.518], [0.862, 3.185, 7.514], [8.03, 2.126, 8.389], [8.916, 9.446, 12.154], [7.377, 5.904, 16.128], [0.354, 5.543, 10.664], [9.959, 5.845, 7.556], [2.048, 3.235, 6.414], [8.49, 8.346, 11.034], [10.395, 0.1, 7.951], [6.888, 7.116, 9.294], [1.39, 3.783, 8.941], [3.802, 5.15, 5.782], [4.399, 9.88, 9.68], [1.376, 4.918, 17.918], [8.996, 0.065, 7.089], [8.723, 0.597, 11.611], [3.095, 2.794, 16.693], [0.916, 9.347, 7.69], [8.218, 4.962, 11.911], [5.733, 2.862, 9.803], [3.737, 9.599, 12.192], [6.688, 1.162, 6.202], [1.677, 6.434, 10.779], [2.917, 7.122, 7.298], [7.07, 6.112, 11.678], [3.251, -0.401, 20.646], [3.326, 4.954, 20.106], [0.381, 7.704, 20.13], [6.315, -0.332, 24.749], [1.582, 5.833, 16.155], [8.538, 8.26, 15.927], [8.245, 5.444, 23.109], [7.435, 7.587, 18.205], [8.313, 2.534, 15.482], [9.509, 3.404, 22.368], [9.943, 6.691, 17.492], [3.871, 0.963, 18.859], [1.344, 0.159, 16.297], [3.282, 6.792, 15.696], [1.873, 9.011, 19.632], [5.173, 6.012, 19.934], [-0.234, 1.787, 21.428], [4.843, 5.245, 23.618], [-0.282, 5.082, 19.84], [5.18, 1.635, 21.802], [6.034, 7.763, 20.654], [3.156, 8.836, 23.577], [6.505, 9.54, 19.598], [9.87, 5.356, 21.875], [7.182, 7.023, 22.403], [3.701, 2.148, 20.481], [0.19, 4.651, 15.217], [2.27, -0.111, 18.225], [6.228, 4.246, 24.593], [9.058, 4.204, 17.628], [-0.052, 6.945, 22.873], [5.075, 9.287, 23.558], [1.639, 6.054, 19.592], [5.76, 5.508, 21.877], [6.989, 2.111, 22.659], [7.544, -0.0, 18.006], [2.328, 2.551, 18.095], [2.748, 7.355, 20.975], [1.567, 1.908, 22.494], [0.476, -0.107, 20.389], [2.32, -0.021, 22.321], [5.641, 7.315, 23.729], [0.004, 1.439, 17.397], [8.72, 4.408, 15.515], [5.8, 1.013, 19.848], [5.961, -0.3, 21.942], [4.201, 3.531, 22.596], [8.48, 9.526, 20.181], [3.089, 5.976, 24.121], [2.57, 3.516, 21.479], [4.777, 6.613, 18.126], [9.334, 0.171, 18.657], [8.124, 8.702, 23.02], [9.468, 0.236, 22.464], [3.09, 9.613, 15.875], [8.48, 1.832, 24.698], [6.808, 5.016, 19.318], [1.416, 5.07, 22.086], [4.036, 0.722, 23.145], [8.564, 5.917, 18.84], [2.366, 1.815, 15.624], [7.758, 0.36, 23.579], [2.27, 7.518, 18.237], [9.76, 8.749, 21.664], [7.882, 3.487, 23.794], [1.028, 2.926, 20.246], [0.333, 0.278, 14.605], [9.238, 1.984, 19.643], [2.039, 7.103, 22.876], [1.034, 9.034, 22.625], [0.25, 3.185, 18.428], [4.038, 8.126, 17.031], [8.186, 4.383, 13.395], [5.239, 5.091, 16.098], [4.438, 4.111, 13.428], [3.459, 7.921, 13.809], [6.048, 9.149, 13.946], [8.588, 6.748, 20.876], [5.875, 8.148, 16.037], [8.409, 0.358, 15.069], [6.432, 2.261, 16.316], [6.996, 2.821, 19.083], [4.372, 0.566, 14.873], [1.955, 10.254, 13.28], [4.285, 1.43, 12.209], [4.784, 9.552, 18.421], [0.371, 2.536, 14.359], [7.224, 1.793, 12.887], [0.69, 7.617, 15.507], [5.383, 2.263, 13.931]]}, "run_times": ["melt and quench of 2 cells with the learned potential PET-MAD, 64 runs (162 atoms): 2,714 to 6,648 s each on 4 vCPUs (AMD EPYC, Intel Xeon).", "r²SCAN relaxation, 126 runs (162 atoms): 126 to 1,139 s each on 16 vCPUs (AMD EPYC, Intel Xeon).", "HSE06 single point, 3 runs (162 atoms): 479 to 527 s each on 16 vCPUs (AMD EPYC)."]}